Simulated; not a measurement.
{"formula": "Zr4AuZnC2", "space_group": "P-6m2", "property": "Bader charges", "method": {"name": "r²SCAN, with Bader's analysis of the density", "program": "our DFT code", "known_error": "In our tests on over 100 crystals, our DFT code's and VASP's mean charges of an element differed by 0.01 e in the median, and by about 0.3 e at most, in perchlorates, where our DFT code's match a calculation with all the electrons."}, "notes": ["Sites are numbered by element in the order of the structure's list, and are given only where an element's atoms differ by 0.05 e or more.", "A Bader charge is not an oxidation state: in a salt it's usually smaller, and in an alloy it also counts how the atoms share the space.", "Our own script averages the atoms' charges, and gives any maximum of the density on a bond between two like atoms of a non-metal or metalloid to those atoms.", "Electrons between the atoms, as in an electride, count as an atom's unless the density has a maximum there.", "The values leave out spin–orbit coupling."], "values": {"mean_charges_e": {"Zr": 1.68, "Au": -1.3, "Zn": -1.05, "C": -2.17}, "charges_of_unlike_sites_e": {"Zr1": 1.63, "Zr2": 1.72}, "mean_basin_volumes_Å3": {"Zr": 14.0, "Au": 26.3, "Zn": 24.8, "C": 14.7}}, "structure": {"cell": {"a": 3.326, "c": 14.218}, "sites": [["Zr", "2g", 0, 0, 0.3381], ["Zr", "2h", "1/3", "2/3", 0.1575], ["Au", "1a", 0, 0, 0], ["Zn", "1d", "1/3", "2/3", 0.5], ["C", "2i", "2/3", "1/3", 0.2491]], "relaxed_in": "r²SCAN", "starting_structure": "a calculated one from the Open Quantum Materials Database"}, "ground_state": {"method": "r²SCAN", "program": "our DFT code", "energy_above_hull_meV_per_atom": 100, "magnetic_order": "none"}, "run_times": {"this_property": ["Our DFT code, r²SCAN single point with Bader charges (8 atoms, 900 k-points): 17 s on 4 vCPUs (AMD EPYC)."]}}